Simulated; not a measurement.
{"formula": "CoNiIr2", "space_group": "C2/m", "property": "magnetocrystalline anisotropy and orbital moments", "method": {"name": "r²SCAN with spin–orbit coupling, in the projected form, by second variation, summed by tetrahedra, without the spins' canting", "program": "dft", "known_error": "On 20 ferromagnetic metals in our tests, given their measured structures and orders, it had the measured easy direction for 16 and the anisotropy constant within a factor of two for 10, but another order can reverse its sign. r²SCAN has no unique form for spins that can tilt. On 60 random magnets with small cells, in the DFT code but with smearing, older PAW data and coarser k-meshes, the spin–orbit part in its multicollinear form, which we trust less, differed from the projected form's by a median of 21%, and had the other sign for 6."}, "notes": ["The anisotropy field is 2K/M, the magnetic hardness is √(K/μ₀M²), and the bound on the energy product is for a coercivity as large as that field.", "With so heavy an element, second variation can be a third off a self-consistent result.", "The anisotropy is for 0 K, and includes the dipolar energy. We haven't tested the orbital moments against measurements.", "The remaining notes are on the crystal's structure and ground state.", "r²SCAN puts the magnetic metals Cr, Fe and Co too low in energy beside many of their compounds, so one that has been made can seem unstable, most of all where that element is among its competing phases.", "r²SCAN can give a metal moments that are too large, or that the real one lacks, and can choose the wrong order."], "structure": {"cell": {"a": 8.524, "b": 2.648, "c": 4.611, "beta": 100.16}, "sites": [["Co", "2a", 0, 0, 0], ["Ni", "2d", 0, 0.5, 0.5], ["Ir", "4i", 0.2513, 0, 0.7493]], "relaxed_in": "r²SCAN", "starting_structure": "a calculated one from the Alexandria database"}, "values": {"anisotropy_constant_MJ_per_m3": 11.3, "anisotropy_energy_meV_per_magnetic_atom": 1.8, "easy_axis": "[1 0 0.37]", "hard_axis": "[−0.01 0 1]", "direction_is_clear_of_the_k_point_error": true, "anisotropy_field_T": 35, "magnetic_hardness_parameter": 4.59, "bound_on_the_energy_product_kJ_per_m3": 134, "spin_magnetisation_T": 0.82, "orbital_moments_μB": {"spins along [1 0 0.37]": {"Co": 0.113, "Ni": 0.059, "Ir": 0.008}, "spins along b": {"Co": 0.095, "Ni": 0.016, "Ir": 0.075}}}, "ground_state": {"method": "r²SCAN", "program": "dft", "energy_above_hull_meV_per_atom": 38, "magnetic_order": "ferromagnetic"}, "notes_on_the_results": {"notes": ["Spin–orbit coupling is added to the collinear state by second variation. In r²SCAN the spin moments within atomic spheres are Co 2.11, Ni 0.85, Ir 0.42 μB. The magnetic atoms are taken to be those of Co and Ni.", "The easiest direction is [1 0 0.37]. Spins along b cost 1.81 meV per magnetic atom more, and along [−0.01 0 1], the hardest, 2.03. The barrier between the first two is K = 11.30 MJ/m³, to within about 0.26 from the k-points and how they are summed.", "In meV per magnetic atom, the energy along b less that along [1 0 0.37] is made of +1.90 from spin–orbit coupling in second variation with smearing, −0.08 from removing the smearing and −0.01 from the dipolar fields between the atoms (without a sample's shape). Half the change in each element's spin–orbit energy is Co −0.29, Ni −0.07, Ir +2.80. That splits what two elements cause together equally between them, and would add up to the first part if second order were exact.", "Orbital moments are means over a site's atoms, projected on orthogonalised (Löwdin) atomic orbitals, in second variation, and positive where parallel to the atom's spin.", "The dipolar part is summed over the spin density of the run without spin–orbit coupling. It leaves out each atom's field on itself, taking an atom to be all the points that lie nearest to it.", "In its projected form, r²SCAN sees the spin density only along the direction that is being tested, so a tilt of the spins away from that direction has no exchange field. Symmetry lets the spins cant when they lie along some of these directions. The projected form leaves out the energy of that canting, which can exceed the whole anisotropy, and reverse its sign.", "By the DFT code's own check, the state without spin–orbit coupling may be unstable. No lower one was sought, and it could have another anisotropy.", "The finest k-mesh has 21,168 points. The directions' energies are summed on it by tetrahedra, which have no smearing but converge more slowly with the k-mesh. The density, the spin and orbital moments and the elements' shares have a Gaussian smearing of 0.1 eV. The PAW data and the cutoff, of 627 eV, are the defaults of the DFT code."]}, "run_times": {"this_property": ["r²SCAN single point (4 atoms, 784 k-points, spin-polarised): 29 s on 4 vCPUs (Intel Xeon).", "NumPy and SciPy, dipolar sum over the spin density: 2 s on 4 vCPUs (Intel Xeon).", "r²SCAN single point with force-theorem magnetic anisotropy, continued from the converged state, 2 runs (4 atoms, 784 k-points, spin-polarised): 4.2 min (6,272-point k-mesh for the non-self-consistent bands) and 13 min (21,168-point k-mesh for the non-self-consistent bands) on 4 vCPUs (Intel Xeon).", "Together these used 70 vCPU-minutes."]}}